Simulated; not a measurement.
{"subject": "Segregation of Cl to the coincidence interface of Ir(111) with Ti(0001)", "series": ["Guests at the coincidence interface of Ir(111) with Ti(0001), in which the guest changes", "Cl at the interfaces of Ir (fcc), in which the other material or the faces that meet changes"], "method": "Plane-wave PAW r²SCAN, at a cutoff of 570 eV, with no spin–orbit coupling, zero-point energy or entropy. The periodic cell has 148 sites and one guest for every 1.02 nm² of the interface, 10.9 Å from its images. Its size is fixed, and its second interface, whose atoms are held, is 13.3 Å away across the Ir. The learned potential PET-MAD proposed forms at the interface from 72 starts. r²SCAN relaxed 8 of those forms, mostly the likeliest to be lowest. The perfect crystal, in a cell of 108 sites, was searched likewise. The starts had the guest both on sites and in holes, and an atom that it replaces goes to the perfect crystal. A guest beside a vacancy wasn't tried, and a large one may lie lower there. Nor was it tried on the sites of the Ti or inside that, where it may lie lower. Relaxations ran to 0.015 eV/Å, looser than the program's default, on 4 k-points with a Gaussian smearing of 0.25 eV. Each energy is a single point on 25 k-points, at a smearing of 0.15 eV, with a search for lower electronic states, extrapolated to no smearing. In those the program solves a few k-points and interpolates to the rest, which isn't its default, and the search's trials take a coarser mesh. The other cells' meshes are about as dense. The other methods are such single points on r²SCAN's lowest structures, scaled to their own volume of Ir: PBEsol (390 eV, lengths × 0.9959) and RPBE (390 eV, lengths × 1.011). Neighbours are an element's atoms up to 1.25 times as far as its nearest. A Bader charge is left out where the program warned that the basins are ill-defined. A segregation energy is a form's energy less that of the guest's lowest form in the perfect crystal, so a negative one means that the interface binds it. Whether the guest would dissolve or precipitate isn't tested.", "known_errors": "In our tests on 6 cases at interfaces, twice the area moved the lowest segregation energy by 0.04 eV on average (8% of the mean size, and at most 0.11 eV), and the change in the work of separation by 0.07 eV on average (8% of the mean size, and at most 0.18 eV). Harder searches on other potentials found a form over 0.05 eV lower, in the bulk or at the interface, in none of 20 random cases, and on the faces in 4 of 20. None of those tests had a compound wire or SiO2. ", "lab_check": "Too few measurements could be compared to pass or fail our segregation energies at interfaces. Against the only one, a loosely measured enthalpy at Al's interface with Al₂O₃, r²SCAN bound the guest too weakly, by 57% of the measured size.", "clean_interface": {"method": "r²SCAN", "surface_cells_of_wire_and_partner": [16, 13], "angle_between_their_shortest_lattice_vectors_deg": 13.9, "wire_strain_percent": 0, "partner_principal_strains_percent": [2.7, 2.7], "wire_thickness_A": 13.3, "partner_thickness_A": 9.0, "wire_atoms_in_a_full_layer": 16, "wire_atoms_added_at_the_interface": 0, "wires_outer_layers": [{"atoms": 16, "spacing_from_the_partners_first_layer_A": 2.14}], "pairs_across_the_interface": {"Ir-Ti": {"shortest_A": 2.37, "within_3.61_A": {"pairs_per_nm2": 46.9, "mean_A": 2.82}}}, "work_of_separation_J_m2": 5.67, "work_of_parting_one_layer_within_the_wire_J_m2": 3.47, "found_by": "learned potentials' searches over translations and the number of the wire's atoms, with the lowest forms relaxed in r²SCAN. The orientation and termination were chosen, and the interface was kept sharp."}, "doubts": ["Some of these results are doubtful; see the notes after them."], "in_the_perfect_crystal": [{"form": "in place of Ir", "r²SCAN": {"site_without_the_guest": {"neighbours": "12 Ir at a mean 2.72 Å", "Voronoi_volume_A3": 14.2}, "guest_off_that_site_A": 0.6, "guest_to_neighbours_A": {"Ir": [2.34, 2.34, 2.34, 2.84, 2.84, 2.84, 2.84, 2.84, 2.84]}, "guest_Voronoi_volume_A3": 14.7, "largest_move_of_the_host_A": 0.09, "guest_Bader_charge_e": -0.31, "guest_Hirshfeld_moment_muB": 0.0}, "PBEsol": {"guest_Hirshfeld_moment_muB": 0.0}, "RPBE": {"guest_Hirshfeld_moment_muB": 0.0}}], "at_the_interface": [{"form": "in place of Ir, 0.2 Å from the plane", "such_places_per_nm2": 2.93, "r²SCAN": {"site_without_the_guest": {"neighbours": "1 Ti at a mean 2.37 Å and 9 Ir at a mean 2.71 Å", "Voronoi_volume_A3": 14.5}, "guest_off_that_site_A": 1.39, "guest_to_neighbours_A": {"Ti": [2.22, 2.33, 2.46], "Ir": [2.28, 2.3]}, "guest_Voronoi_volume_A3": 15.0, "largest_move_of_the_host_A": 0.29, "guest_Bader_charge_e": -0.76, "guest_Hirshfeld_moment_muB": 0.0, "segregation_energy_eV": -2.13}, "PBEsol": {"guest_Hirshfeld_moment_muB": 0.0}, "RPBE": {"guest_Hirshfeld_moment_muB": 0.0}}, {"form": "in place of Ir, 0.3 Å from the plane", "such_places_per_nm2": 2.93, "r²SCAN": {"site_without_the_guest": {"neighbours": "3 Ti at a mean 2.77 Å and 9 Ir at a mean 2.75 Å", "Voronoi_volume_A3": 14.5}, "guest_off_that_site_A": 1.02, "guest_to_neighbours_A": {"Ti": [2.3, 2.3, 2.41], "Ir": [2.39, 2.44, 2.93]}, "guest_Voronoi_volume_A3": 15.1, "largest_move_of_the_host_A": 0.3, "guest_Hirshfeld_moment_muB": 0.0, "segregation_energy_eV": -1.93}}, {"form": "in place of Ir, 0.3 Å from the plane (the roomiest site)", "such_places_per_nm2": 2.93, "r²SCAN": {"site_without_the_guest": {"neighbours": "3 Ti at a mean 2.77 Å and 9 Ir at a mean 2.75 Å", "Voronoi_volume_A3": 14.6}, "guest_off_that_site_A": 0.9, "guest_to_neighbours_A": {"Ti": [2.29, 2.29, 2.46], "Ir": [2.41, 2.59, 2.92]}, "guest_Voronoi_volume_A3": 15.3, "largest_move_of_the_host_A": 0.4, "guest_Hirshfeld_moment_muB": 0.0, "segregation_energy_eV": -1.84}}, {"form": "in place of Ir, 0.3 Å from the plane", "such_places_per_nm2": 0.98, "r²SCAN": {"site_without_the_guest": {"neighbours": "3 Ti at a mean 2.70 Å and 9 Ir at a mean 2.75 Å", "Voronoi_volume_A3": 14.5}, "guest_off_that_site_A": 0.75, "guest_to_neighbours_A": {"Ti": [2.31, 2.31, 2.32], "Ir": [2.86, 2.88, 2.88, 2.94, 2.95, 2.97, 3.42, 3.43, 3.43]}, "guest_Voronoi_volume_A3": 15.5, "largest_move_of_the_host_A": 0.16, "guest_Hirshfeld_moment_muB": 0.0, "segregation_energy_eV": -1.68}}, {"form": "in place of Ir, 3.4 Å from the plane", "such_places_per_nm2": 2.93, "r²SCAN": {"site_without_the_guest": {"neighbours": "12 Ir at a mean 2.73 Å", "Voronoi_volume_A3": 14.3}, "guest_off_that_site_A": 0.63, "guest_to_neighbours_A": {"Ir": [2.31, 2.33, 2.36, 2.88]}, "guest_Voronoi_volume_A3": 15.1, "largest_move_of_the_host_A": 0.23, "guest_Bader_charge_e": -0.36, "guest_Hirshfeld_moment_muB": 0.0, "segregation_energy_eV": -0.95}}, {"form": "in place of Ir, 3.4 Å from the plane (the tightest site)", "such_places_per_nm2": 0.98, "r²SCAN": {"site_without_the_guest": {"neighbours": "12 Ir at a mean 2.71 Å", "Voronoi_volume_A3": 14.1}, "guest_off_that_site_A": 0.48, "guest_to_neighbours_A": {"Ir": [2.37, 2.37, 2.38, 2.84, 2.84, 2.84, 2.88, 2.88, 2.89]}, "guest_Voronoi_volume_A3": 14.6, "largest_move_of_the_host_A": 0.1, "guest_Bader_charge_e": -0.35, "guest_Hirshfeld_moment_muB": 0.0, "segregation_energy_eV": -0.54}}], "lowest_form": {"segregation_energy_eV": {"r²SCAN": -2.13, "PBEsol": -2.04, "RPBE": -1.9}, "agreement": "The methods agree on the sign. In r²SCAN, PBEsol and RPBE the interface binds the guest. They span 0.23 eV, or 11% of the largest."}, "cohesion": {"method": "The cell is parted between its two materials by 13 Å of vacuum, with a dipole correction, and relaxed. The change in the work of separation is the guest's energy on the faces less that in its lowest form at the interface (Rice and Wang's measure), so a positive one strengthens it and a negative one embrittles it. This is ideal brittle parting, with no plasticity, and it matters only as far as the guest gathers there. r²SCAN relaxed 4 of the potential's forms on the faces. The two materials stay joined at the cell's second interface.", "lab_check": "This sort missed its lab check, of the sign of a guest's effect on adhesion. With the guest in the lowest form that counted on either face, r²SCAN (in some cases r²SCAN+rVV10) had the right sign in 12 of 13 cases where it lowers a measured adhesion, and in 6 of 11 where it raises one (3 of 11 before we found values on oxides' faces unsound, and stopped counting them). With the guest kept on the wire's face those were 9 of 13 and 9 of 11. Most of the measurements are loose, and a bare face can be far more reactive than a real one.", "doubts": ["Some of these results are doubtful; see the notes after them."], "with_the_guest_on_the_face_of_the_wire": {"form": "added, 1.9 Å beyond the outermost plane of the face of Ir", "r²SCAN": {"guest_to_neighbours_A": {"Ir": [2.48, 2.49, 2.49]}, "largest_move_of_the_host_A": 0.06, "guest_Bader_charge_e": -0.37, "guest_Hirshfeld_moment_muB": 0.0, "change_in_work_function_eV": -0.18, "segregation_energy_eV": -6.27}, "PBEsol": {"guest_Hirshfeld_moment_muB": 0.0}, "RPBE": {"guest_Hirshfeld_moment_muB": 0.0}, "change_in_work_of_separation_eV_per_guest": {"r²SCAN": -4.14, "PBEsol": -3.96, "RPBE": -4.01}}, "with_the_guest_on_the_face_of_the_other_material": {"form": "added, 1.8 Å beyond the outermost plane of the face of Ti", "r²SCAN": {"guest_to_neighbours_A": {"Ti": [2.5, 2.5, 2.5]}, "largest_move_of_the_host_A": 0.11, "guest_Hirshfeld_moment_muB": 0.1, "change_in_work_function_eV": 0.0}, "PBEsol": {"guest_Hirshfeld_moment_muB": 0.05}, "RPBE": {"guest_Hirshfeld_moment_muB": 0.08}}, "notes_on_the_results": {"doubts": ["In r²SCAN, PBEsol and RPBE, on the faces, the cell without the guest is magnetic, and the guest can change its moments.", "The clean Ir parts more easily within itself, so this isn't where the joint would break, and its own atoms may also gain by staying on the other face."]}}, "structure": {"about": "The lowest form at the interface, relaxed in r²SCAN, in Å, from the guest outwards. The interface is normal to z.", "cell": [[10.875, 0.0, 0.0], [-5.437, 9.418, 0.0], [-5.437, 3.139, 22.324]], "atoms": "Cl 0.00 0.00 0.00; Ti 1.55 1.12 1.13; Ir -1.92 0.71 -1.01; Ir -0.48 -1.99 -1.05; Ti -1.81 -0.07 1.46; Ti 0.51 -2.04 1.29; Ir -0.35 2.92 -1.03; Ir 2.29 -1.95 -0.91; Ir 0.91 -1.05 -3.16; Ir -0.44 1.32 -3.19; Ti -1.09 3.09 1.21; Ir 3.53 0.48 -0.86; Ir -3.17 -1.71 -0.85; Ti -0.37 1.37 3.48; Ir 2.30 2.84 -0.95; Ir -1.82 -0.99 -3.17; Ti 3.37 -1.24 1.23; Ti 1.61 -0.76 3.50; Ti -2.57 -2.88 1.24; Ir 2.25 1.28 -3.17; Ti -1.28 -1.69 3.57; Ir 0.88 -4.20 -0.81; Ir -3.14 2.99 -0.94; Ti 1.93 3.85 1.25; Ti -3.81 2.12 1.24; Ir -1.80 -4.23 -0.85; Ir -0.46 -3.41 -3.20; Ir -4.59 0.60 -0.85; Ir -3.19 1.35 -3.19; Ti 2.54 2.08 3.52; Ti -4.64 -0.72 1.27; Ir 3.61 -1.04 -3.14; Ti 2.40 -4.17 1.25; Ir 0.97 3.68 -3.20; Ti -3.46 0.63 3.57; Ir 2.29 -3.40 -3.19; Ir -1.77 3.69 -3.20; Ti 0.79 -3.72 3.59; Ir 4.99 -1.81 -0.84; Ir -0.45 -0.25 -5.38; Ti 0.33 4.23 3.51; Ti -2.57 3.50 3.52; Ir 3.73 -4.21 -0.87; Ti 4.57 -0.11 3.51; Ir 2.27 -0.26 -5.38; Ir 0.92 2.10 -5.39; Ti 3.69 -2.97 3.51; Ti -4.20 -2.31 3.52; Ti 1.24 0.88 5.79; Ti -1.67 0.10 5.76; Ir 4.97 1.31 -3.15; Ir 0.91 -2.61 -5.38; Ir 3.65 3.65 -3.17; Ir -1.81 2.12 -5.39; Ti 0.41 -1.98 5.82; Ir -1.81 -2.59 -5.39; Ir -3.18 -0.23 -5.38; Ti 5.28 -3.47 1.27; Ti -0.91 3.00 5.78; Ir -5.89 2.91 -0.87; Ir -4.52 3.69 -3.18; Ti 3.29 -1.27 5.84; Ir 3.63 2.10 -5.38; Ir 5.01 -3.37 -3.17; Ti -6.58 1.64 1.25; Ti -2.55 -2.83 5.85; Ir 3.63 -2.60 -5.38; Ti -5.41 2.82 3.57; Ir 6.34 -1.02 -3.16; Ti 1.99 3.72 5.81; Ti -3.74 2.28 5.83; Ir 4.98 -0.25 -5.37; Ir -0.45 -4.96 -5.41; Ir -4.54 2.12 -5.40; Ti -4.61 -0.64 5.85; Ti -5.88 4.48 1.32; Ir 0.91 0.53 -7.58; Ir 2.27 -4.95 -5.40; Ir 6.44 -4.17 -0.87; Ir -1.81 0.54 -7.59; Ir -0.47 -1.82 -7.60; Ir 2.27 -1.81 -7.60; Ir -0.44 2.90 -7.59; Ti -0.45 1.33 8.05; Ti 1.65 -0.73 8.11; Ti -2.99 5.19 5.84; Ti -1.46 -1.64 8.10; Ir 3.64 0.53 -7.60; Ir 2.28 2.88 -7.60; Ti 5.36 -3.52 5.84; Ir 0.91 -4.16 -7.60; Ir 6.35 -2.59 -5.38; Ir -3.16 2.91 -7.59; Ti 2.62 1.95 8.10; Ti -3.28 0.54 8.11; Ti 0.72 -3.51 8.10; Ir 5.01 -4.95 -5.39; Ir 7.71 -3.36 -3.16; Ti -6.67 1.60 5.83; Ti 0.28 4.18 8.11; Ti -2.52 3.68 8.10; Ir 4.99 -1.81 -7.59; Ti 3.68 -2.89 8.09; Ir 3.63 -4.15 -7.60; Ti -5.91 4.47 5.88; Ti -4.30 -2.40 8.09; Ir 4.99 2.89 -7.61; Ti -7.58 4.92 3.57; Ir -0.45 1.33 -9.76; Ir 0.87 -1.04 -9.80; Ir 6.35 0.54 -7.60; Ti -5.23 2.74 8.10; Ir -1.85 -1.03 -9.80; Ir 2.30 1.29 -9.79; Ti -6.17 -0.14 8.09; Ir 0.89 0.57 10.21; Ir -1.78 0.55 10.21; Ir -3.16 1.37 -9.79; Ir -0.47 -3.39 -9.82; Ir -0.37 -1.80 10.25; Ir 3.62 -1.05 -9.82; Ir -0.46 2.87 10.21; Ir 2.25 -3.38 -9.82; Ir 7.72 -4.95 -5.39; Ir 2.28 -1.90 10.21; Ir 6.35 -4.17 -7.60; Ir -3.13 -1.74 10.21; Ir 7.69 -1.82 -7.60; Ir 5.00 1.34 -9.82; Ir -3.20 2.82 10.25; Ir -4.62 0.58 10.21; Ir 0.91 -5.71 -9.82; Ir 5.01 -3.38 -9.82; Ir -1.77 5.19 10.21; Ir 6.34 -1.01 -9.82; Ir 3.64 -5.70 -9.79; Ir -5.89 -1.81 10.19; Ti -7.72 4.76 8.10; Ir -5.98 2.93 10.33; Ir -4.51 5.16 10.33; Ir 9.06 -4.17 -7.61; Ir -7.33 0.54 10.21; Ir 7.71 -3.40 -9.82; Ir 6.38 -5.76 -9.80; Ir -7.18 5.32 10.33; Ir -8.66 2.97 10.25; Ir 9.08 -5.75 -9.82; Ir -9.89 5.31 10.21"}, "notes_on_the_results": {"doubts": ["Some forms at the interface were set aside, since their host stayed below the clean cell's energy without the guest. So that cell isn't its own lowest form.", "A form at the interface that relaxed about 1.8 eV lower isn't counted, since in it the host took a lower form of its own, whose gain isn't in that figure."]}, "run_times": ["relaxations with the learned potential PET-MAD, which propose the guest's sites, 3 runs (108 to 148 atoms): 163 to 511 s each on 16 vCPUs (AMD EPYC, Intel Xeon).", "r²SCAN relaxation, 3 runs (108 to 109 atoms): 135 to 346 s each on 8 vCPUs (AMD EPYC).", "r²SCAN single point, with a search for lower electronic states, in the DFT code, 5 runs (108 to 148 atoms): 302 to 5,632 s each on 16 vCPUs (AMD EPYC, Intel Xeon).", "r²SCAN single point, with a search for lower electronic states, in the DFT code (108 atoms): 48 s on one H100.", "PBEsol stresses of the perfect crystal, for its lattice, in the DFT code (1 atoms): 5 s on 16 vCPUs (AMD EPYC).", "PBEsol single point, with a search for lower electronic states, in the DFT code, 4 runs (108 to 148 atoms): 19 to 54 s each on one H200.", "RPBE stresses of the perfect crystal, for its lattice, in the DFT code (1 atoms): 5 s on 16 vCPUs (AMD EPYC).", "RPBE single point, with a search for lower electronic states, in the DFT code, 4 runs (108 to 149 atoms): 19 to 37 s each on one H100.", "RPBE single point, with a search for lower electronic states, in the DFT code, 3 runs (108 to 148 atoms): 21 to 59 s each on one H200.", "r²SCAN relaxation, 2 runs (148 atoms): 15 to 32 s each on one H200.", "r²SCAN relaxation, 11 runs (148 atoms): 259 to 2,826 s each on 16 vCPUs (AMD EPYC, Intel Xeon, Intel Xeon 6975P-C).", "r²SCAN single point, with a search for lower electronic states, in the DFT code, 2 runs (148 atoms): 78 to 123 s each on one H200.", "r²SCAN single point, with a search for lower electronic states, in the DFT code, in which at least one calculation stopped for want of memory, 2 runs: 88 to 351 s each on 16 vCPUs (Intel Xeon).", "r²SCAN single point, with a search for lower electronic states, in the DFT code, 5 runs (148 to 149 atoms): 1,708 to 4,580 s each on 32 vCPUs (Intel Xeon).", "PBEsol single point, with a search for lower electronic states, in the DFT code (148 atoms): 1,007 s on 16 vCPUs (Intel Xeon).", "RPBE single point, with a search for lower electronic states, in the DFT code (148 atoms): 586 s on 16 vCPUs (Intel Xeon).", "r²SCAN relaxation, 5 runs (148 to 149 atoms): 647 to 1,184 s each on 32 vCPUs (AMD EPYC, AMD EPYC 9755, Intel Xeon).", "PBEsol single point, with a search for lower electronic states, in the DFT code, 3 runs (148 to 149 atoms): 34 to 37 s each on one H100."]}